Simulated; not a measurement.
{"formula": "ThPb", "space_group": "I4_1/amd", "property": "Bader charges", "method": {"name": "r²SCAN, with Bader's analysis of the density", "program": "our DFT code", "known_error": "In our tests on over 100 crystals, our DFT code's and VASP's mean charges of an element differed by 0.01 e in the median, and by about 0.3 e at most, in perchlorates, where our DFT code's match a calculation with all the electrons."}, "notes": ["A Bader charge is not an oxidation state: in a salt it's usually smaller, and in an alloy it also counts how the atoms share the space.", "Our own script averages the atoms' charges, and gives any maximum of the density on a bond between two like atoms of a non-metal or metalloid to those atoms.", "Electrons between the atoms, as in an electride, count as an atom's unless the density has a maximum there.", "The values leave out spin–orbit coupling.", "The remaining notes are on the crystal's structure and ground state.", "A real form can lie above another if it is made at high pressure or temperature. DFT can also misrank two forms, as r²SCAN puts rutile above anatase, and hcp Co above bcc."], "structure": {"origin_choice": 2, "cell": {"a": 4.682, "c": 11.233}, "sites": [["Th", "4a", 0, 0.75, 0.125], ["Pb", "4b", 0, 0.25, 0.375]], "relaxed_in": "r²SCAN", "starting_structure": "a calculated one from the Materials Project"}, "values": {"mean_charges_e": {"Th": 1.16, "Pb": -1.16}, "mean_basin_volumes_Å3": {"Th": 28.0, "Pb": 33.6}}, "ground_state": {"method": "r²SCAN", "program": "our DFT code", "energy_above_hull_meV_per_atom": 131, "magnetic_order": "none"}, "notes_on_the_results": {"notes": ["The remaining notes are on the crystal's structure and ground state.", "The crystal lies 131 meV per atom above another structure of this formula, one built by analogy with a form of ThGe, in space group Fm-3m."]}, "run_times": {"this_property": ["Our DFT code, r²SCAN single point with Bader charges (4 atoms, 1,600 k-points): 20 s on 4 vCPUs (AMD EPYC)."]}}